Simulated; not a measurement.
{"title": "HI turning OH into H₂O, on hydroxylated MgO(111), with 13.1 bridging OH per nm²", "sort": "an anion's removal by an acid", "process": "chemical etching, by neutral molecules or atoms in a vacuum, with no ions, light or solvent", "equation": "*Mg + *OH + HI(g) → *Mg–I + H₂O(g)", "notation": "A star marks an atom that is bound to the rest of the solid, a dot a dangling bond, and (g) one molecule or atom in the gas.", "surface": "hydroxylated MgO(111), with 13.1 bridging OH per nm².", "molecules": ["HI, hydrogen iodide"], "series": [{"series": "A molecule parts over two of the surface's atoms (the proton's relay: none; the surface: hydroxylated MgO(111), with 13.1 bridging OH per nm²; the atoms to which its halves are drawn: Mg and OH)", "what_changes": "the etchant", "here": "HI"}, {"series": "A molecule parts over two of the surface's atoms (the etchant: HI; the proton's relay: none; the atoms to which its halves are drawn: a cation and OH)", "what_changes": "the surface and its site", "here": "hydroxylated MgO(111), with 13.1 bridging OH per nm²; Mg and OH"}], "method": {"slab": "The slab was cut from the bulk crystal, with 3 layers of Mg, of which the lowest is held. Both its outer planes are of OH. For this record DFT relaxed all but the 36 held atoms of the slab's 108 (Mg₃₆H₂₄O₄₈), in a periodic cell of 10.28 by 10.28 Å at 120° (0.91 nm²) that is 25 Å high. The cell's sides and the held atoms' places were set beforehand, with our DFT code, another plane-wave PAW code.", "dft": "Plane-wave PAW DFT in VASP 6.6.1, with a cutoff of 500 eV, the Γ point alone, Gaussian smearing of 0.01 eV and a dipole correction. Each gas is one molecule in a box, at the same cutoff. The PAW datasets are VASP's H_GW, I, Mg and O_GW_new, whose projectors are applied in real space on slabs. Structures were converged on r²SCAN+rVV10's own forces, to 0.03 eV/Å unless a doubt says otherwise, by our optimiser, in which a learned potential only chooses the next point. Each energy is then a single point from a fresh start, with its total moment held at a whole number. Where a closed shell on a slab had orbitals that polarise easily, or a narrow gap, a start with opposed moments was tried too, and a triplet if that won, if the gap was narrow or, in r²SCAN+rVV10, if one atom had filled and empty levels close together. A molecule with a small gap was tried at other total moments. Other methods began from r²SCAN+rVV10's moments, and on a slab kept an open shell's total. The lowest state is given, and that search can miss a lower one. The values in HSE06-D3(BJ), rev-vdW-DF2 and RPBE are such single points on r²SCAN+rVV10's structures, and not those methods' own minima or saddles. RPBE has no dispersion term, so can put a state that dispersion binds, as it does a large adsorbed molecule, far too high. Short launches in RPBE start each run, seed its spins, and print the charges of r²SCAN+rVV10's orbitals, which they then hold still. Their energies and forces, of which VASP can warn, aren't used. HSE06's exact exchange is on VASP's coarser grid (PRECFOCK = Fast), which by an estimate puts about 1% of such cases off by 0.02 to 0.05 eV, or over 10% of a small value.", "search": "Paths were searched with the potential PET-MAD (PET-MAD-S 1.6, learned from r²SCAN without spin), with D3(BJ) added. From 6 choices of reacting atoms it relaxed 128 poses with the bonds half made, tried to climb from 9 of them to saddles, and drove the bonds from 16 other starts, and found 8 paths, repeats included. The choices were of these sorts: over two bonded atoms; over two atoms that aren't bonded. 3 of the lowest paths were then tried in DFT. The record gives one that runs downhill from the gas if there is one, and otherwise the lowest, preferring those without side reactions. A lower path, or another reaction altogether, may exist. Any barrier between the gas and the path's start wasn't searched for in DFT. Beside those counts, a second search from 26 new starts, with another learned potential, offered DFT one further path. The path that is given came from it. The lowest product was also sought by a second search, from new starts.", "zero_point_terms": "They are harmonic, from the vibrations of 19 atoms at and around the reacting bonds, with all the others held. DFT's are from central differences of 0.03 Å, which soften the turning of an X–H, so that a free H₂'s or HF's reads up to about 200i cm⁻¹. "}, "known_errors": ["This sort of step hasn't been checked against measurements. Where 17 saddles from the same search were set against experiments, mostly for small molecules on silicon and metals, r²SCAN+rVV10's energy from the gas was off by 0.38 eV on average (70% of their mean size), and too low in 16. These checks, and any counts of repeated searches, are from calculations in our DFT code, another code. The quickest 26 of 28 steps that were searched afresh in both codes had the same sort of outcome, though in one a search found only a part of the path. Their r²SCAN+rVV10 barriers and other energies differed by a mean 0.018 eV (under 2%), and by at most 0.05 eV but for two reaction energies (0.13 and 0.28 eV), whose searches probably found different products. The other 2 weren't compared.", "In a random 44 steps with a whole barrier, a harder search from another seed moved that by a mean 0.04 eV (3%), and lowered no highest saddle by over 0.05 eV, but in two it found only a barrier 0.3 or 0.5 eV (5 or 48%) higher. Of eight with a partial or stray path, it lowered one by 1.05 eV (75% of those barriers' mean). Of 11 with no barrier, it gave a saddle in one. ", "Energies are electronic ones, extrapolated to no smearing, with no zero-point, thermal or entropy terms and no spin–orbit coupling. They hold for this slab and coverage, and the slab's size wasn't varied for this case."], "doubts": ["Some of these results are doubtful; see the notes after them."], "reacting_bonds": {"mechanism_searched": "The molecule's I goes to Mg. Its H goes to OH, which leaves as H₂O.", "site_and_mechanism": "over two bonded atoms", "bonds_to_form": ["Mg73–I109", "O88–H110"], "bonds_to_break": ["I109–H110"], "bonds_free_to_break_or_stay": ["O88–Mg73", "O88–Mg76", "O88–Mg77"]}, "outcome": "No saddle was found, and the barrier is unknown. A rough scan of the bonds' lengths rose 0.23 eV above both the path's start and the products apart.", "values": [{"quantity": "barrier", "definition": "No saddle was found, in r²SCAN+rVV10. The other methods didn't test that.", "eV": null}, {"quantity": "reaction energy", "definition": "The energy of the products apart less that of the reactants apart. It's negative where the step releases energy. The surface after was relaxed from this path's end, and may not be in its lowest form.", "eV": {"r²SCAN+rVV10": -0.35, "HSE06-D3(BJ)": -0.76, "rev-vdW-DF2": -0.37, "RPBE": -0.32}, "agreement": "The slab's 3 methods with dispersion agree on the sign, and span 0.41 eV, or 117% of r²SCAN+rVV10's value. RPBE, without dispersion, has the same sign as r²SCAN+rVV10.", "zero_point_term_to_add_eV": {"r²SCAN+rVV10": 0.08}}], "states": {"about": "All of these are r²SCAN+rVV10's, unless a key names another method. An atom's number is its place in the cell, and a bonded neighbour is any atom within about 1.3 times the sum of the covalent radii, which at a saddle can be a mere contact. Energies count from the surface before the step, with any arriving gas far away. Stiff vibrations are the harmonic ones above 1300 cm⁻¹, of the atoms around the reacting bonds alone. A slab's gap and edges are those of the whole thin slab at its k-points, surface states and underside included, so they aren't the material's own. Where a molecule has no bound empty level, its LUMO is a state of its box. The dipole is the whole cell's, and is positive where its positive end is on top. Bader's charges are from VASP's smooth valence density, in basins that critic2 found, and in tests lay up to 0.23 e from those of our DFT code (about 6% of Si's, and 10% of H's). ", "in_order": [{"state": "the surface before the step", "is": "a minimum", "lengths_Å": {"O88–Mg73": 2.01, "O88–Mg76": 2.01, "O88–Mg77": 2.01}, "stiff_vibrations_per_cm": [3909], "bonded_neighbours_Å": {"Mg73": "O88 2.01, O96 2.01, O85 2.01, O64 2.10, O61 2.10, O65 2.10", "Mg76": "O88 2.01, O87 2.01, O90 2.01, O67 2.10, O66 2.10, O64 2.10", "Mg77": "O88 2.01, O89 2.01, O91 2.01, O67 2.10, O68 2.10, O65 2.10", "O88": "H100 0.95, Mg77 2.01, Mg76 2.01, Mg73 2.01"}, "bader_charges_e": {"Mg73": 1.67, "Mg76": 1.67, "Mg77": 1.67, "O88": -1.44}, "gap_eV": {"r²SCAN+rVV10": 3.22, "HSE06-D3(BJ)": 3.84}, "band_edges_from_the_vacuum_eV": {"r²SCAN+rVV10": {"highest_filled": -3.82, "lowest_empty": -0.6}, "HSE06-D3(BJ)": {"highest_filled": -4.51, "lowest_empty": -0.67}}, "dipole_e_Å": 0.01}, {"state": "the arriving gas", "is": "a molecule of HI", "lengths_Å": {"I109–H110": 1.61}, "stiff_vibrations_per_cm": [2345], "bonded_neighbours_Å": {"I109": "H110 1.61", "H110": "I109 1.61"}, "bader_charges_e": {"I109": 0.04, "H110": -0.04}, "homo_lumo_gap_eV": {"r²SCAN+rVV10": 5.61, "HSE06-D3(BJ)": 6.2}}, {"state": "the path's start", "is": "a minimum", "energy_eV": -1.36, "lengths_Å": {"Mg73–I109": 4.19, "O88–H110": 1.02, "I109–H110": 2.25, "O88–Mg73": 2.38, "O88–Mg76": 2.19, "O88–Mg77": 2.16}, "stiff_vibrations_per_cm": [1606, 2704, 3481], "bonded_neighbours_Å": {"Mg73": "O96 1.99, O85 1.99, O61 2.03, O65 2.06, O64 2.07, O88 2.38", "Mg76": "O87 1.98, O90 2.02, O66 2.03, O64 2.05, O67 2.08, O88 2.19", "Mg77": "O89 1.99, O91 2.01, O68 2.04, O65 2.07, O67 2.09, O88 2.16", "O88": "H100 0.98, H110 1.02, Mg77 2.16, Mg76 2.19, Mg73 2.38", "I109": "none", "H110": "O88 1.02"}, "bader_charges_e": {"Mg73": 1.67, "Mg76": 1.67, "Mg77": 1.67, "O88": -1.42, "I109": -0.73, "H110": 0.61, "sum over the atoms from the gas": -0.12}, "gap_eV": {"r²SCAN+rVV10": 2.76, "HSE06-D3(BJ)": 3.01}, "dipole_e_Å": -1.41}, {"state": "the path's end", "is": "no minimum, but the point to which the atoms were dragged", "energy_eV": -0.12, "lengths_Å": {"Mg73–I109": 3.32, "O88–H110": 0.96, "I109–H110": 2.78, "O88–Mg73": 2.41, "O88–Mg76": 2.25, "O88–Mg77": 2.19}}, {"state": "the surface after the step", "is": "a minimum", "lengths_Å": {"Mg73–I109": 3.43}, "bonded_neighbours_Å": {"Mg73": "O96 1.98, O85 1.99, O61 2.02, O64 2.07, O65 2.07", "Mg76": "O90 1.98, O87 1.98, O66 2.02, O64 2.07, O67 2.07", "Mg77": "O91 1.98, O89 1.98, O68 2.02, O65 2.07, O67 2.07", "I109": "none"}, "bader_charges_e": {"Mg73": 1.66, "Mg76": 1.66, "Mg77": 1.66, "I109": -0.79}, "gap_eV": {"r²SCAN+rVV10": 3.17, "HSE06-D3(BJ)": 3.41}, "band_edges_from_the_vacuum_eV": {"r²SCAN+rVV10": {"highest_filled": -5.73, "lowest_empty": -2.55}, "HSE06-D3(BJ)": {"highest_filled": -6.18, "lowest_empty": -2.77}}, "dipole_e_Å": -1.0}, {"state": "the leaving gas", "is": "a molecule of H₂O", "lengths_Å": {"O88–H110": 0.96}, "stiff_vibrations_per_cm": [1629, 3778, 3882], "bonded_neighbours_Å": {"O88": "H100 0.96, H110 0.96", "H110": "O88 0.96"}, "bader_charges_e": {"O88": -1.24, "H110": 0.62}, "homo_lumo_gap_eV": {"r²SCAN+rVV10": 7.2, "HSE06-D3(BJ)": 7.96}}]}, "structures": {"about": "Positions in Å of the reacting groups and the atoms that hold them, with the vacuum along +z. The minima and saddles are r²SCAN+rVV10's. The slab is periodic in its plane, so two bonded atoms may be printed a cell apart.", "the path's start": "O61 -2.58 4.45 11.62; O64 0.01 2.98 11.65; O65 0.01 5.91 11.66; O66 2.57 1.47 11.64; O67 2.55 4.44 11.70; O68 2.57 7.42 11.64; Mg73 -0.91 4.44 12.78; Mg76 1.71 2.89 12.80; Mg77 1.71 5.99 12.83; O85 -1.67 5.90 13.90; O87 0.85 1.49 13.92; O88 1.02 4.45 14.17; O89 0.85 7.40 13.93; O90 3.36 3.00 13.95; O91 3.39 5.91 13.94; O96 -1.67 2.99 13.89; H100 1.93 4.34 14.51; I109 -0.70 4.44 16.96; H110 0.44 4.47 15.02", "the surface after the step": "O61 -2.59 4.45 11.63; O64 0.02 3.00 11.68; O65 0.02 5.90 11.68; O66 2.57 1.46 11.63; O67 2.53 4.45 11.68; O68 2.57 7.43 11.63; Mg73 -0.94 4.45 12.80; Mg76 1.75 2.89 12.80; Mg77 1.75 6.00 12.80; O85 -1.70 5.91 13.90; O87 0.86 1.50 13.90; O89 0.86 7.39 13.90; O90 3.40 2.97 13.90; O91 3.40 5.92 13.90; O96 -1.70 2.98 13.90; I109 0.84 4.44 15.72"}, "notes_on_the_results": {"doubts": ["The path's start is a minimum at -1.36 eV in r²SCAN+rVV10, in which I109–H110 parted already. No saddle was located for that, and the path covers only the way on from there.", "Another proposed path, which might be lower, came to nothing in DFT. It reacted in another way first. ", "One of the potential's lowest adsorbed complexes reacted as DFT relaxed it, by this step or another, so there may be a way with no barrier."]}, "run_times": ["search for the step's paths with the learned potential PET-MAD and D3(BJ) (110 atoms): 1,064 s on 16 vCPUs (Intel Xeon).", "starts for a second search with the learned potential PET-MAD and D3(BJ) (110 atoms): 263 s on 8 vCPUs (Intel Xeon).", "searches for saddles and their ends with a learned potential, and not DFT (110 atoms): 34 s on one shared H100.", "single points on a second search's paths with the learned potential PET-MAD and D3(BJ) (110 atoms): 64 s on 4 vCPUs (Intel Xeon).", "r²SCAN+rVV10 relaxation in VASP, with the learned potential PET-MAD choosing the steps, 7 runs (107 to 110 atoms): 199 to 1,126 s each on 32 vCPUs (AMD EPYC, Intel Xeon).", "r²SCAN+rVV10 single point in VASP, after a rough start in RPBE, 9 runs (107 to 110 atoms): 188 to 287 s each on 32 vCPUs (AMD EPYC, Intel Xeon).", "r²SCAN+rVV10 relaxation of a molecule in VASP, with the learned potential PET-MAD choosing the steps, 2 runs (2 to 3 atoms): 52 to 88 s each on 8 vCPUs (AMD EPYC).", "r²SCAN+rVV10 single point of a molecule in VASP, after a rough start in RPBE, 2 runs (2 to 3 atoms): 67 to 125 s each on 8 vCPUs (AMD EPYC).", "r²SCAN+rVV10 search for saddles and their ends in VASP, with the learned potential PET-MAD choosing the steps (110 atoms): 20,611 s on 32 vCPUs (AMD EPYC).", "search for the lowest product with the learned potential PET-MAD and D3(BJ) (110 atoms): 278 s on 16 vCPUs (AMD EPYC).", "first guesses at the step's saddles with the learned potential PET-MAD and D3(BJ) (110 atoms): 243 s on 16 vCPUs (AMD EPYC).", "relaxations with a learned potential, and not DFT (107 atoms): 8 s on one shared H100.", "checks of the proposed structures with the learned potential PET-MAD and D3(BJ) (110 atoms): 20 s on 8 vCPUs (Intel Xeon).", "relaxations with the learned potential PET-MAD and D3(BJ) (107 atoms): 28 s on 8 vCPUs (Intel Xeon).", "rev-vdW-DF2 single point in VASP, after a rough start in RPBE, 4 runs (107 to 110 atoms): 267 to 394 s each on 16 vCPUs (AMD EPYC).", "RPBE single point in VASP, after a rough start in RPBE, 4 runs (107 to 110 atoms): 89 to 295 s each on 16 vCPUs (AMD EPYC).", "HSE06-D3(BJ) single point in VASP, after a rough start in RPBE, 4 runs (107 to 110 atoms): 180 to 315 s each on 32 vCPUs (AMD EPYC).", "rev-vdW-DF2 single point of a molecule in VASP, after a rough start in RPBE, 2 runs (2 to 3 atoms): 33 to 37 s each on 8 vCPUs (AMD EPYC).", "RPBE single point of a molecule in VASP, after a rough start in RPBE, 2 runs (2 to 3 atoms): 17 s each on 8 vCPUs (AMD EPYC).", "HSE06-D3(BJ) single point of a molecule in VASP, after a rough start in RPBE, 2 runs (2 to 3 atoms): 23 to 26 s each on 8 vCPUs (AMD EPYC).", "r²SCAN+rVV10 force constants by finite differences in VASP, 3 runs (107 to 110 atoms): 5,030 to 5,622 s each on 32 vCPUs (AMD EPYC).", "r²SCAN+rVV10 force constants by finite differences in VASP, 2 runs (2 to 3 atoms): 300 to 330 s each on 8 vCPUs (AMD EPYC)."]}